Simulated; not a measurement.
{"formula": "Y3ONSe2", "space_group": "C2/m", "property": "band gap under pressure", "method": {"name": "r²SCAN, from cells of slightly less and more volume with the shape and atoms relaxed, at 0 K", "program": "dft", "known_error": "In our tests of r²SCAN on nine mostly stiff crystals without moments, the gap's dE/d ln V was on average 1.0 eV from the measured one and its dE/dP 7 meV per GPa, though a soft crystal's error per GPa can be many times that."}, "notes": ["The remaining notes are on the crystal's structure and ground state.", "The gap in r²SCAN is typically 20 to 30% too narrow, by our tests."], "structure": {"cell": {"a": 15.497, "b": 3.902, "c": 9.721, "beta": 98.17}, "sites": [["Y", "4i", 0.0478, 0, 0.2573], ["Y", "4i", 0.1939, 0, 0.6751], ["Y", "4i", 0.393, 0, 0.0564], ["O", "4i", 0.4622, 0, 0.8627], ["N", "4i", 0.0948, 0, 0.8103], ["Se", "4i", 0.2145, 0, 0.1495], ["Se", "4i", 0.3695, 0, 0.5301]], "relaxed_in": "r²SCAN", "starting_structure": "a calculated one, made by putting other elements into a structure from the Materials Project or the Crystallography Open Database and relaxing it with the learned potential PET-OMat"}, "values": {"gap_slope_with_pressure_meV_per_GPa": -31.0, "gap_slope_with_log_volume_eV": 2.37, "least_direct_gap_slope_with_log_volume_eV": 1.86, "hydrostatic_bulk_modulus_GPa": 76.3}, "ground_state": {"method": "r²SCAN", "program": "dft", "energy_above_hull_meV_per_atom": 2, "band_gap_eV": 2.5, "magnetic_order": "none"}, "notes_on_the_results": {"notes": ["With 2% less and more volume (steps of 0.02 in ln V), and the shape and atoms relaxed, the pressure changes by +1.57 and −1.48 GPa, which is a bulk modulus of 76.3 GPa. Each 1% of volume changes a by 0.36%, b by 0.23% and c by 0.47%, and the angles too.", "The r²SCAN gap changes by −47 meV when squeezed and by +48 meV when stretched, so dE/d ln V is 2.37 eV and dE/dP is −31.0 meV per GPa.", "The least direct gap changes by −39 meV when squeezed and by +35 meV when stretched, so its dE/d ln V is 1.86 eV and its dE/dP is −24.4 meV per GPa."]}, "run_times": {"this_property": ["r²SCAN relaxation in a fixed cell, 9 runs (14 atoms, 144 k-points): from 16 s (3 steps) to 32 s (5 steps) on 16 vCPUs (AMD EPYC), summing to 3.8 min.", "r²SCAN single point with band energies, 3 runs (14 atoms, 36 k-points, bands at 60 k-points): 10 to 12 s each on 16 vCPUs (AMD EPYC), summing to 33 s.", "Together these used 69 vCPU-minutes."]}}